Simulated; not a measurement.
{"formula": "CsVF3", "space_group": "Pm-3m", "property": "electric field gradients and quadrupole couplings", "method": {"name": "r²SCAN+U (U = 1 eV on V)", "program": "dft", "known_error": "In our tests on 74 crystals, none a known magnet or with a U, 83 quadrupole couplings lay typically 10% from the measured ones, but small ones can be far off, and in four salts with nearly degenerate d orbitals Fe's Mössbauer splittings were mostly 1.6 to 3 times too large."}, "notes": ["The gradients are for atoms at rest. Vzz is the tensor's principal value of largest size.", "The gradients are those of the magnetic state, whose order, uneven filling of the orbitals or slight distortion can give a site a gradient or an asymmetry that the structure's symmetry forbids. Where it makes a site's atoms differ, the largest is given.", "The remaining notes are on the crystal's structure and ground state.", "In our tests on five chlorides and bromides, the gap in r²SCAN with a U was up to 1.5 eV too narrow. We have tested no fluoride, whose gap may be several eV too narrow.", "r²SCAN+U can choose the wrong magnetic order, or give one to a crystal that really has none."], "caution": "The crystal's structure or ground state is in some doubt; see the notes after the results.", "values": {"sites": {"Cs": {"Vzz_1e21_V_per_m2": 0.0}, "V": {"Vzz_1e21_V_per_m2": 0.0}, "F": {"Vzz_1e21_V_per_m2": 8.5, "asymmetry": 0.0, "Vzz_axis": "along ⟨100⟩ (towards a neighbouring V)"}}}, "structure": {"cell": {"a": 4.282}, "sites": [["Cs", "1a", 0, 0, 0], ["V", "1b", 0.5, 0.5, 0.5], ["F", "3c", 0, 0.5, 0.5]], "relaxed_in": "r²SCAN+U (U = 1 eV on V)", "starting_structure": "a calculated one from the Alexandria database"}, "ground_state": {"method": "r²SCAN+U", "program": "dft", "energy_above_hull_meV_per_atom": 11, "magnetic_order": "antiferromagnetic"}, "notes_on_the_results": {"notes": ["Among the atoms of F, Vzz lies along 3 different directions.", "By Löwdin's projections, F's p orbital along the axis of Vzz holds 1.82 electrons, and the two across it 1.91 each on average. These counts move charge from anions to cations, so they compare only between sites with like neighbours, and to about 0.03 electron. In our tests an imbalance of under 0.2 electron followed the gradient poorly.", "The remaining notes are on the crystal's structure and ground state.", "The crystal lies 11 meV per atom above another structure of this formula, one built by analogy with a form of CsMnF₃, in space group P6_3/mmc.", "The lowest calculated mixture of competing phases rests on the fitted energy of V, with which that metal's compounds are usually off by 0.1 eV for each of its atoms, and seldom by over 0.3. Alloys and other metal-rich compounds of V are left out in r²SCAN+U, and one of them might lower the mixture."]}, "run_times": {"this_property": ["r²SCAN+U single point with electric field gradients (10 atoms, 6×6×6 k-mesh, spin-polarised): 20 s on 4 vCPUs (Intel Xeon).", "r²SCAN+U single point (10 atoms, 6×6×6 k-mesh, spin-polarised): 13 s on 4 vCPUs (AMD EPYC).", "Together these used 2.2 vCPU-minutes."]}}